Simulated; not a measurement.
{"formula": "Tl4I3F", "space_group": "Immm", "property": "effective masses", "method": {"name": "r²SCAN+rVV10 without spin–orbit coupling or phonons, as the bare bands' conductivity masses, averaged over each edge's carriers at 300 K", "program": "The DFT code and BoltzTraP2 26.3.1", "known_error": "Without spin–orbit coupling, masses in compounds of Tl, Pb, Bi, Po or At can be far off, and in our tests on two lead chalcogenides were about four times the measured ones or more."}, "notes": ["A carrier's mass is the harmonic mean over directions.", "The distance to the next band is the least at one k-point, among the states within 0.1 eV of the edge.", "Spin–orbit coupling on its heavy atoms can change the masses markedly.", "Coordinates of k are in the reciprocal axes of the conventional cell.", "The remaining notes are on the crystal's structure and ground state.", "Without spin–orbit coupling, the gap in r²SCAN+rVV10 of a halide of Tl or Pb is typically about 10% too narrow.", "With spin–orbit coupling a gap in r²SCAN+rVV10 is usually too narrow, so it needn't be nearer the real one than the gap without."], "values": {"electron_mass_mₑ": 0.28, "electron_masses_by_direction_mₑ": {"along b": 0.21, "along a": 0.29, "along c": 0.39}, "electron_density_of_states_mass_mₑ": 0.28, "effective_density_of_conduction_states_at_300_K_per_cm3": 3.8e+18, "conduction_bottom_at": "zone-boundary point k = (0, 0, 1)", "distance_to_the_next_conduction_band_eV": 0.69, "hole_mass_mₑ": 0.48, "hole_masses_by_direction_mₑ": {"along b": 0.4, "along a": 0.45, "along c": 0.62}, "hole_density_of_states_mass_mₑ": 0.52, "effective_density_of_valence_states_at_300_K_per_cm3": 9.4e+18, "valence_top_at": "zone-boundary point k = (0, 0, 1)", "distance_to_the_next_valence_band_eV": 0.55}, "structure": {"cell": {"a": 4.734, "b": 7.878, "c": 16.204}, "sites": [["Tl", "8l", 0, 0.2394, 0.3897], ["I", "2a", 0, 0, 0], ["I", "4j", 0.5, 0, 0.2911], ["F", "2c", 0.5, 0.5, 0]], "relaxed_in": "r²SCAN+rVV10", "starting_structure": "a calculated one from the Alexandria database"}, "ground_state": {"method": "r²SCAN+rVV10", "program": "dft", "energy_above_hull_meV_per_atom": 61, "magnetic_order": "none"}, "run_times": {"this_property": ["r²SCAN+rVV10 single point with band energies (8 atoms, 45 k-points, bands at 40 k-points): 14 s on 4 vCPUs (AMD EPYC).", "r²SCAN+rVV10 single point with band energies, 5 runs (8 atoms, 45 k-points): from 5 s (bands at 124 k-points) to 25 s (bands at 320 k-points) on 16 vCPUs (AMD EPYC), summing to 50 s.", "BoltzTraP2, band interpolation and Boltzmann transport (8 atoms, 3 bands, 428 irreducible k-points): 14 s on 4 vCPUs (Intel Xeon).", "Together these used 15 vCPU-minutes."]}}